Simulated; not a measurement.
{"formula": "Y4Co3Ga16", "space_group": "P4/mmm", "property": "orbital make-up of the electronic states", "method": {"name": "r²SCAN, with Löwdin's projections of the states", "program": "our DFT code", "known_error": "In our tests on 61 crystals, our DFT code and VASP agreed within 0.05 eV on a centre and 1 point on a share nine times in ten, but another choice of orbitals often changes a share by 10 to 60% of itself, and typically moves a centre by 0.1 eV, or by 0.3 for an early metal's d and 0.7 for a metal's p."}, "notes": ["Our DFT code projects the states on free atoms' orbitals, made orthogonal by Löwdin's method, and our own script averages over energy, so counts and shares are approximate.", "A shell's centre is the mean energy of the middle 80% of its filled states, over all its element's atoms, and its marks are the means around their 10% and 90% points. Its count includes its share of the bonds, so a formally empty shell has one too.", "Energies are from the Fermi level, and states are counted down to −12 eV, or −17 for Y 4d, Ga 4s and Ga 4p. A shell may have gaps between its marks, so its centre is a mean and needn't be a level. Weight in a distant band can pull a mark far out, and the centre too.", "Densities of states are of both spins, and are converged to about 5%, except beside narrow peaks and in dips. Those at the Fermi level are averaged over about 0.1 eV, so beside a steep edge they take in its tail.", "The rest of the states lies in shells that aren't named, such as most elements' outer s, or in no orbital, as between the atoms. Most metals' empty p shells aren't projected on, so their neighbours' counts and shares take in part of that weight.", "The d shell of Y is wide enough to take in part of the neighbours' states, so its weight in the filled states and at the Fermi level can be too high."], "structure": {"cell": {"a": 5.978, "c": 11.015}, "sites": [["Y", "4i", 0, 0.5, 0.1953], ["Co", "1a", 0, 0, 0], ["Co", "2e", 0, 0.5, 0.5], ["Ga", "2g", 0, 0, 0.2194], ["Ga", "2h", 0.5, 0.5, 0.1931], ["Ga", "4j", 0.281, 0.281, 0], ["Ga", "8r", 0.2493, 0.2493, 0.3854]], "relaxed_in": "r²SCAN", "starting_structure": "a calculated one from the Materials Project"}, "values": {"filled_shells": {"Y 4d": {"electrons_per_atom": 2.4, "centre_eV": -2.87, "lower_mark_eV": -7.1, "upper_mark_eV": -0.6}, "Co 3d": {"electrons_per_atom": 8.0, "centre_eV": -1.7, "lower_mark_eV": -3.2, "upper_mark_eV": -0.8}, "Ga 4s": {"electrons_per_atom": 1.1, "centre_eV": -6.55, "lower_mark_eV": -9.8, "upper_mark_eV": -2.9}, "Ga 4p": {"electrons_per_atom": 2.0, "centre_eV": -3.52, "lower_mark_eV": -8.3, "upper_mark_eV": -0.9}}, "states_at_the_fermi_level_per_eV_per_atom": 0.16, "mean_states_per_eV_per_atom_in_ranges_from_the_fermi_level": {"−1.5 to 0 eV": 0.61, "−0.3 to 0 eV": 0.22, "0 to 0.3 eV": 0.18, "0 to 1.5 eV": 0.34}, "shares_at_the_fermi_level_percent": {"Ga 4p": 45, "Co 3d": 25, "Y 4d": 19, "Ga 4s": 8, "the rest": 3}, "states_at_the_fermi_level_per_eV_per_atom_of_its_element": {"Y 4d": 0.18, "Co 3d": 0.31, "Ga 4s": 0.019, "Ga 4p": 0.11}}, "ground_state": {"method": "r²SCAN", "program": "our DFT code", "energy_above_hull_meV_per_atom": 0, "magnetic_order": "none"}, "notes_on_the_results": {"notes": ["Within 1.5 eV of the Fermi level the density of states, per eV and atom and averaged over about 0.1 eV, is highest (1.03) at −1.15 eV. It stays above half of that from −2.88 to −0.63 eV, which reaches beyond those 1.5 eV. Within 1.5 eV of the Fermi level it is lowest (0.16) at +0.05 eV."]}, "run_times": {"this_property": ["Our DFT code, r²SCAN single point with density of states (23 atoms, 144 k-points, 726-point k-mesh for the density of states): 62 s on 16 vCPUs (AMD EPYC)."]}}